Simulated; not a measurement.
{"formula": "Ru2O5", "space_group": "C2/m", "property": "magnetic ground state among collinear orders", "method": {"name": "r²SCAN", "program": "dft", "known_error": "On insulators without a U in our tests, it told rightly whether a magnet has a net moment or is an antiferromagnet in 124 of 135, missed measured ordered moments by 0.4 μB on average, and gave an order to 9 of 22 that really have none. Its competing phases and elements may have used one too. Put on one zero, their energies agreed within 0.13 meV per atom in nine of ten, but about one magnetic run in fifty ended in another state."}, "notes": ["The moments are spins alone, and a site's is that within a sphere whose radius is about 0.4 of its atom's shortest bond. That holds only a third to three quarters of a 4d or 5d ion's spin.", "A label such as O3 counts that element's sites, in the structure's order."], "caution": "Some of these results are doubtful; see the notes after them.", "structure": {"cell": {"a": 9.386, "b": 3.858, "c": 6.118, "beta": 128.14}, "sites": [["Ru", "4i", 0.087, 0, 0.8009], ["O", "2a", 0, 0, 0], ["O", "4i", 0.141, 0, 0.5435], ["O", "4i", 0.3558, 0, 0.1358]], "relaxed_in": "r²SCAN", "starting_structure": "a calculated one from the Open Quantum Materials Database"}, "values": {"magnetic_order": "antiferromagnetic", "kind_of_order_is_decided_in_this_method": true, "net_moment_μB_per_formula_unit": 0.0, "site_moments_μB": {"Ru": [1.05, -1.05], "O3": [0.07, -0.07], "O2": [0.21, -0.21]}, "list_of_orders": [{"order": "the ground state's order (spins opposed in all of the Ru–Ru pairs at 2.97 Å, all at 3.13 Å, all at 3.68 Å and none at 3.86 Å)", "energy_meV_per_magnetic_atom": -163}, {"order": "spins opposed in all of the Ru–Ru pairs at 2.97 Å, none at 3.13 Å, all at 3.68 Å and none at 3.86 Å", "energy_meV_per_magnetic_atom": -138}, {"order": "spins opposed in all of the Ru–Ru pairs at 2.97 Å, none at 3.13 Å, none at 3.68 Å and none at 3.86 Å (0.5 μB on Ru)", "energy_meV_per_magnetic_atom": -22}, {"order": "spins opposed in none of the Ru–Ru pairs at 2.97 Å, half at 3.13 Å, all at 3.68 Å and all at 3.86 Å", "energy_meV_per_magnetic_atom": -11.8}, {"order": "parallel spins (0.2 μB on Ru)", "energy_meV_per_magnetic_atom": 0}]}, "ground_state": {"method": "r²SCAN", "program": "dft", "energy_above_hull_meV_per_atom": 91}, "notes_on_the_results": {"notes": ["By their coarse meshes of k-points, the list's energies can be several meV off.", "The crystal's relaxation began in space group P-1 with 7 atoms in the primitive cell, and ended within 0.03 Å of the higher symmetry of space group C2/m.", "The crystal lies 91 meV per atom above another structure of this formula, one from Alexandria in space group C2/c.", "Spins are opposed in all of the Ru–Ru pairs at 2.97 Å and in all at 3.13 Å. The spins form alternating (001) layers, 1.9 to 2.9 Å apart. The pairs that O bridges at over 140° are Ru–O–Ru at 3.68 Å (180°), all opposed; and Ru–O–Ru at 3.86 Å (155°), all parallel.", "This is the lowest state found from 23 collinear starts. The list's distances and energies, per Ru, are from rougher runs with fewer k-points, on one structure close to the final one. With the two compared states relaxed and with the full k-points, this state lies 106 meV per Ru below the state without moments. The list leaves out further states, from −0.1 up. In the list, the states at −22, −11.8 and 0 are metals.", "Without a U, the gap in r²SCAN of a compound with moments on an open d shell can be several times too narrow.", "The ground state leaves out spin–orbit coupling, which is strong on Ru, and can change or remove the moments, and with them the order and any gap."]}}